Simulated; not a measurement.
{"formula": "FePd4Ag", "space_group": "Pmmm", "property": "electric field gradients and quadrupole couplings", "method": {"name": "r²SCAN", "program": "our DFT code", "known_error": "In our tests on 74 crystals, none a known magnet or with a U, 83 quadrupole couplings lay typically 10% from the measured ones, but small ones can be far off, and in four salts with nearly degenerate d orbitals Fe's Mössbauer splittings were mostly 1.6 to 3 times too large."}, "notes": ["The gradients are for atoms at rest. Vzz is the tensor's principal value of largest size. A coupling is the size of eQVzz/h, for the isotope's tabulated quadrupole moment Q (Stone, IAEA, INDC(NDS)-0833, 2021). A site's number counts its element's sites in the structure's order.", "The gradients are those of the magnetic state, whose order, uneven filling of the orbitals or slight distortion can give a site a gradient or an asymmetry that the structure's symmetry forbids. Where it makes a site's atoms differ, the largest is given. An NQR line leaves out the hyperfine field of that order, which would split it.", "The remaining notes are on the crystal's structure and ground state.", "r²SCAN puts the magnetic metals Cr, Fe and Co too low in energy beside many of their compounds, so one that has been made can seem unstable, most of all where that element is among its competing phases.", "r²SCAN can give a metal moments that are too large, or that the real one lacks, and can choose the wrong order."], "caution": "Some of these results are doubtful; see the notes after them.", "values": {"sites": {"Fe": {"Vzz_1e21_V_per_m2": -1.06, "asymmetry": 0.35}, "Pd1": {"Vzz_1e21_V_per_m2": 2.62, "asymmetry": 0.0, "Vzz_axis": "along c (along its bonds to Fe and Pd)", "isotope": "105Pd", "quadrupole_coupling_size_MHz": 41.8, "highest_NQR_line_MHz": 12.5}, "Pd2": {"Vzz_1e21_V_per_m2": 2.9, "asymmetry": 0.87, "Vzz_axis": "along b", "isotope": "105Pd", "quadrupole_coupling_size_MHz": 46.3, "highest_NQR_line_MHz": 12.5}, "Ag": {"Vzz_1e21_V_per_m2": 0.81, "asymmetry": 0.42}}}, "structure": {"cell": {"a": 2.794, "b": 3.81, "c": 8.423}, "sites": [["Fe", "1a", 0, 0, 0], ["Pd", "2q", 0, 0, 0.3236], ["Pd", "2t", 0.5, 0.5, 0.1566], ["Ag", "1h", 0.5, 0.5, 0.5]], "relaxed_in": "r²SCAN", "starting_structure": "a calculated one from the Alexandria database"}, "ground_state": {"method": "r²SCAN", "program": "our DFT code", "energy_above_hull_meV_per_atom": 43, "magnetic_order": "ferromagnetic"}, "notes_on_the_results": {"notes": ["By Löwdin's projections, Pd1's d orbitals hold 9.45 electrons, and dxy + dx²−y² − (dxz + dyz)/2 − dz² is +0.02, with z along the axis of Vzz; Pd2's d orbitals hold 9.37 electrons, and dxy + dx²−y² − (dxz + dyz)/2 − dz² is +0.03, with z along the axis of Vzz. These counts move charge from anions to cations, so they compare only between sites with like neighbours, and to about 0.03 electron. A positive imbalance makes Vzz more positive, but uneven p orbitals, which aren't counted, often outweigh it.", "The gradient at Pd1 and Pd2 is what is left of large parts that cancel. In our repeats of gradients over 0.3 × 10²¹ V/m² that passed our other checks, our DFT code's and VASP's sizes differed by over a quarter at 3 of 36 sites of Pd and 12 of 55 of Pt.", "At Fe and Ag, a coarser mesh of k-points may change the gradient by up to a quarter, or by 0.04 × 10²¹ V/m² where it is small.", "Where the asymmetry is near 1, Vzz's sign and axis say little."]}, "run_times": {"this_property": ["Our DFT code, r²SCAN single point with electric field gradients, 2 runs (6 atoms, spin-polarised): 53 s (2,040 k-points) and 96 s (4,410 k-points) on 16 vCPUs (AMD EPYC).", "Our DFT code, r²SCAN single point (6 atoms, 936 k-points, spin-polarised): 1.8 min on 4 vCPUs (AMD EPYC).", "Together these used 47 vCPU-minutes."]}}